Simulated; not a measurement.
{"formula": "Ti5Ir4Pt", "space_group": "P4/mmm", "property": "plasma frequency and Fermi velocity", "method": {"name": "r²SCAN", "program": "The DFT code and BoltzTraP2 26.3.1", "known_error": "In our tests on 28 metals, its plasma frequencies missed the measured ones by 13% in the median and were mostly too high, most of all in the magnets Fe and FeSn, at 1.7 and 2.6 times the measured."}, "notes": ["BoltzTraP2 interpolated the bands from 3168 irreducible k-points. The sums over the Fermi surface are at 300 K, without spin–orbit coupling. The plasma frequency is Drude's, unscreened. All electrons are taken to have one mean free path λ, which isn't calculated. Correlations that make electrons heavier are left out.", "These are the figures of the magnetic order that is given, and can change much with that order.", "The remaining notes are on the crystal's structure and ground state.", "r²SCAN can give a metal moments that are too large, or that the real one lacks, and can choose the wrong order."], "caution": "The crystal's structure or ground state is in some doubt; see the notes after the results.", "structure": {"cell": {"a": 2.904, "c": 17.797}, "sites": [["Ti", "1a", 0, 0, 0], ["Ti", "2g", 0, 0, 0.1969], ["Ti", "2g", 0, 0, 0.3931], ["Ir", "2h", 0.5, 0.5, 0.1013], ["Ir", "2h", 0.5, 0.5, 0.2928], ["Pt", "1d", 0.5, 0.5, 0.5]], "relaxed_in": "r²SCAN", "starting_structure": "a calculated one from the Alexandria database"}, "values": {"plasma_frequency_eV": 4.51, "rms_fermi_velocity_1e5_m_per_s": 3.81, "resistivity_times_mean_free_path_1e-16_ohm_m2": 10.1, "lowest_plasma_frequency_eV": 3.92, "highest_plasma_frequency_eV": 4.78, "resistivity_times_mean_free_path_along_best_axis_1e-16_ohm_m2": 8.69, "resistivity_times_mean_free_path_along_worst_axis_1e-16_ohm_m2": 14.7}, "ground_state": {"method": "r²SCAN", "program": "dft", "energy_above_hull_meV_per_atom": 27, "magnetic_order": "antiferromagnetic", "kind_of_order_is_decided_in_this_method": false}, "notes_on_the_results": {"notes": ["The plasma frequency is 4.78 eV in the ab plane and 3.92 along c, with a root mean square of 4.51. On their own k-mesh, these sums have 0.81 states per eV and atom at the Fermi level.", "The resistivity times λ is 8.69 × 10⁻¹⁶ Ω m² in the ab plane and 14.7 along c, with a harmonic mean of 10.1.", "The remaining notes are on the crystal's structure and ground state.", "The magnetic order is undecided, since the lowest states are too close to rank with confidence."]}, "run_times": {"this_property": ["r²SCAN single point with band energies, 33 runs (20 atoms, 288 k-points, spin-polarised): from 32 s (bands at 42 k-points) to 97 s (bands at 264 k-points) on 16 vCPUs (AMD EPYC), summing to 41 min.", "BoltzTraP2, band interpolation and Boltzmann transport, 5 runs (20 atoms): from 10 s (52 bands, 105 irreducible k-points) to 45 s (54 bands, 1,328 irreducible k-points) on 4 vCPUs (AMD EPYC), summing to 1.8 min.", "BoltzTraP2, band interpolation and Boltzmann transport (20 atoms, 54 bands, 3,168 irreducible k-points): 2.6 min on 32 vCPUs (AMD EPYC).", "Together these used 12 vCPU-hours."]}}